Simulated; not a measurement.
{"formula": "SrPdCuZn2", "space_group": "Imm2", "property": "optical response and colour of a metal", "method": {"name": "r²SCAN", "program": "dft", "known_error": "In our tests on 21 metals, its reflectance near 633 nm missed the measured one by 4 percentage points in the median, but by 19 to 28 in copper, TiN and AuAl₂, and in an earlier test by 38 in VN."}, "notes": ["The spectrum is that of independent particles, without local fields or spin–orbit coupling. The free electrons' damping isn't calculated, but taken as 0.1 eV. The transitions between bands are smeared by 0.1 eV, and their lifetimes, which would smooth peaks and dips, are left out.", "A reflectance is a flat surface's at normal incidence, and the colour is that of its mirror reflection in daylight. They and ε are means over polarisations. The film is free-standing and has that mean ε, and the sunlight is AM1.5G. The sphere is far smaller than the wavelength, and a value for a range is a mean over photon energy.", "r²SCAN puts the filled d bands of Cu too high, so any transitions from them begin too low, in a true metal by some tenths of an eV.", "The lowest plasmon is taken as the first energy at which ε₁ rises through zero with an ε₂ under 2, or under 5 if that zero is sharp. The strongest peak of energy loss can lie far higher. Over 8 eV ε₁ often grazes zero, so the plasmon can be many eV wide, and another zero could have counted. Its energy hasn't been tested against measurement."], "structure": {"cell": {"a": 4.232, "b": 4.336, "c": 10.506}, "sites": [["Sr", "2a", 0, 0, 0], ["Pd", "2a", 0, 0, 0.3882], ["Cu", "2b", 0, 0.5, 0.2529], ["Zn", "2a", 0, 0, 0.6284], ["Zn", "2b", 0, 0.5, 0.7554]], "relaxed_in": "r²SCAN", "starting_structure": "a calculated one from the Alexandria database"}, "values": {"unscreened_plasma_energy_of_free_electrons_eV": 5.57, "least_unscreened_plasma_energy_over_polarisations_eV": 4.48, "polarisation_of_plasmon_and_onset": "along b", "lowest_plasmon_eV": 10.7, "interband_onset_eV": null, "reflectance_percent": {"450 nm": 59, "550 nm": 66, "633 nm": 73, "650 nm": 73}, "permittivity_at_633_nm": {"ε1": -14, "ε2": 12}, "interband_ε2": {"0.5 eV": 48, "0.75 eV": 46, "1 eV": 31, "1.25 eV": 34, "1.5 eV": 19, "2 eV": 11, "3 eV": 7.1, "5 eV": 3.0}, "plasmonic_quality_−ε1/ε2_at_633_nm": 1.1, "colour_CIELAB": {"L*": 85, "a*": 2, "b*": 7, "C*": 7}, "sunlight_absorbed_by_an_opaque_piece_percent": 29, "daylight_through_a_10_nm_film_percent": 36, "width_of_hyperbolic_range_eV": 0.0, "absorption_of_a_small_sphere_in_water_um2_per_um3": {"400 to 700 nm": 25, "700 to 1350 nm": 4.0}, "mean_interband_ε2_from_800_to_2500_nm": 34}, "ground_state": {"method": "r²SCAN", "program": "dft", "energy_above_hull_meV_per_atom": 97, "magnetic_order": "none"}, "notes_on_the_results": {"notes": ["The free electrons' plasma energy is 5.57 eV (6.0 along a, 6.1 along b and 4.5 along c). The plasmon is given for light polarised along b, where the crystal conducts best. That polarisation's ε₁ first rises through zero at 6.72 eV, but with an ε₂ of 2.1 that is too damped to count as a plasmon. With such a loss a zero counts only if its width is under a fifth of its energy, and this one's width is 3.53 eV. The lowest zero that is sharp, or has little loss, is the plasmon at 10.70 eV. By axis, the lowest plasmons are: 6.56 eV along a, none under 8 eV (a zero at 6.72 eV is too damped) along b and 7.11 eV (a zero at 0.67 eV is too damped) along c.", "For light polarised along b, the ε₂ of the transitions between bands is already over 1 at 0.3 eV, the lowest energy that is looked at, so no onset is given. A clear window, in which it stays under 1 just above the plasmon, is looked for only where the plasmon lies under 5 eV.", "At 633 nm, depending on the polarisation, it reflects 72% along a, 70% along b and 76% along c, a contrast of 6 points.", "The absorption of a small sphere of it in water has no strong, clear peak between 0.5 and 5 eV, but rises to 144 μm² per μm³ by 5 eV. The sphere's plasmon needs ε₁ near −3.5 and a small ε₂.", "From 6.57 eV to 7.10 eV, ε₁ is negative for one polarisation and positive for another, and that is the widest of several such stretches. But to count as hyperbolic it has to be larger in size than ε₂ in both, and no such range is 0.05 eV wide. Within that stretch it comes nearest at 7.00 eV, where ε is 0.05 + 2.3i along a, 0.35 + 2.1i along b and −0.23 + 2.1i along c."]}, "run_times": {"this_property": ["r²SCAN single point with independent-particle optics (5 atoms, 600 k-points, 76 bands, k·p interpolation between the k-points): 1.9 min on 4 vCPUs (Intel Xeon)."]}}